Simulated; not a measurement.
{"formula": "LaInO3", "space_group": "Pnma", "property": "relaxed structure and ground state", "method": {"name": "r²SCAN+D3", "program": "dft", "in_general": "The crystal is relaxed with density functional theory in a plane-wave PAW code, using r²SCAN+D3, with spin. That is r²SCAN, a meta-GGA functional, with the D3(BJ) correction for dispersion forces. DFT starts from a learned potential's guess (PET-MAD or PET-OMat) where that lies near the starting structure, and from the starting structure too where the guess goes far. A few collinear magnetic orders are tried wherever a moment survives, and the relaxation keeps the starting symmetry unless such an order lowers it. All this is at 0 K, for perfectly ordered crystals, without zero-point energy, spin–orbit coupling or a Hubbard U. D3 adds an attraction between pairs of atoms, whose strength goes by their elements and their numbers of neighbours. It is used with Becke–Johnson damping and without its three-body term. D4 has one, but its pair terms differ too, since they depend on charges and have other fitted numbers. In the binding between layers, chains or molecules, that difference outweighed the triples in about half of 38 crystals that we compared. For some elements the pairs' strength can change abruptly with the number of neighbours, which put steps of up to 75 meV per atom in the energies of their measured crystals as we scaled the cells. Such steps turned up with Cr, Mn, Fe, Co, Ni, Ge, Mo, Tc, Ru, Pd, In, Sn, W, Re, Tl and Pb, though seldom with some of them."}, "notes": ["The dispersion term of r²SCAN+D3 can change abruptly with an atom's number of neighbours. As we scaled measured crystals' cells, this put steps of up to 5 meV per atom in the energies of some with In. We didn't check this crystal or its elements' references for such a step. One could make its cell and energy wrong."], "structure": {"cell": {"a": 5.934, "b": 8.222, "c": 5.72}, "sites": [["La", "4c", 0.0534, 0.25, 0.4847], ["In", "4a", 0, 0, 0], ["O", "4c", 0.4558, 0.25, 0.6126], ["O", "8d", 0.1982, 0.5594, 0.6957]], "relaxed_in": "r²SCAN+D3", "starting_structure": "a measured one from the Crystallography Open Database", "before_relaxation": {"space_group": "Pnma", "cell": {"a": 5.94, "b": 8.216, "c": 5.723}, "sites": [["La", "4c", 0.0551, 0.25, 0.4831], ["In", "4a", 0, 0, 0], ["O", "4c", 0.471, 0.25, 0.615], ["O", "8d", 0.209, 0.5623, 0.692]]}}, "values": {"volume_Å3_per_atom": 13.95, "density_g_per_cm3": 7.18, "formation_energy_eV_per_atom": -2.844, "band_gap_eV": 3.56, "least_direct_gap_eV": 3.56, "magnetic_order": "none"}, "measured": ["Measured at 295 K: a = 5.940 Å, b = 8.216 Å and c = 5.723 Å (Park et al., Acta Crystallographica C, 2003; COD 2013696). The relaxed volume is 0.1% smaller. In the measured cell, the relaxed fractional coordinates put every atom within 0.10 Å of its measured place."], "notes_on_the_results": {"notes": ["Relaxed LaInO₃: space group Pnma, 20 atoms in the primitive cell, 13.95 Å³ per atom, 7.18 g/cm³", "Neighbours: La has 8 O at 2.38 to 2.94 Å [1 more O at 3.46 Å]. In has 6 O (2 at 2.16 and 4 at 2.17 Å) [InO₆ octahedron]. O1 has 2 In at 2.17 Å and 2 La at 2.38 and 2.50 Å. O2 has 2 In at 2.16 and 2.17 Å (145° apart) and 3 La (1 at 2.40, 1 at 2.71 and 1 at 2.94 Å). The shortest La–In distance is 3.35 Å.", "Formation energy: −2.844 eV per atom, from double hcp La (space group P6_3/mmc), fcc In (space group Fm-3m, not its usual form) and O₂ molecules.", "Magnetism: no moments survive from a start with parallel spins.", "Band gap (r²SCAN+D3): 3.56 eV, direct, at Γ."]}, "run_times": {"this_calculation": ["r²SCAN+D3 single point, 2 runs (20 atoms): 13 s (36 k-points, spin-polarised) and 16 s (150 k-points) on 4 vCPUs (AMD EPYC).", "r²SCAN+D3 relaxation (20 atoms, 36 k-points, 5 steps): 16 s on 4 vCPUs (AMD EPYC).", "r²SCAN+D3 single point with band energies (20 atoms, 36 k-points, bands at 72 k-points): 11 s on 16 vCPUs (AMD EPYC).", "r²SCAN+D3 single point with band energies (20 atoms, 36 k-points, bands at 4 k-points): 8 s on 4 vCPUs (AMD EPYC).", "s-dftd3, D3 dispersion energies at several volumes (20 atoms): 1 s on 4 vCPUs (Intel Xeon).", "Together these used 6.5 vCPU-minutes."]}}